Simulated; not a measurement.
{"formula": "BaAu2GaAl", "space_group": "P4/nmm", "property": "orbital make-up of the electronic states", "method": {"name": "r²SCAN, with Löwdin's projections of the states", "program": "our DFT code", "known_error": "In our tests on 61 crystals, our DFT code and VASP agreed within 0.05 eV on a centre and 1 point on a share nine times in ten, but another choice of orbitals often changes a share by 10 to 60% of itself, and typically moves a centre by 0.1 eV, or by 0.3 for an early metal's d and 0.7 for a metal's p."}, "notes": ["Our DFT code projects the states on free atoms' orbitals, made orthogonal by Löwdin's method, and our own script averages over energy, so counts and shares are approximate.", "A shell's centre is the mean energy of the middle 80% of its filled states, over all its element's atoms, and its marks are the means around their 10% and 90% points. Its count includes its share of the bonds, so a formally empty shell has one too.", "Energies are from the Fermi level, and states are counted down to −12 eV, or −17 for Ba 5p, Ga 4s, Ga 4p and Al 3p. A shell may have gaps between its marks, so its centre is a mean and needn't be a level. Weight in a distant band can pull a mark far out, and the centre too.", "Densities of states are of both spins, and are converged to about 5%, except beside narrow peaks and in dips. Those at the Fermi level are averaged over about 0.1 eV, so beside a steep edge they take in its tail.", "The rest of the states lies in shells that aren't named, such as most elements' outer s, or in no orbital, as between the atoms. Most metals' empty p shells aren't projected on, so their neighbours' counts and shares take in part of that weight.", "The empty d shell of Ba is projected on for the shares, and not for the counts.", "The d shell of Ba is wide enough to take in part of the neighbours' states, so its weight at the Fermi level can be too high.", "These states are calculated without spin–orbit coupling, which would split Au 5d and Ba 5p."], "structure": {"origin_choice": 2, "cell": {"a": 4.701, "c": 10.321}, "sites": [["Ba", "2c", 0.25, 0.25, 0.2548], ["Au", "2a", 0.75, 0.25, 0], ["Au", "2c", 0.25, 0.25, 0.6309], ["Ga", "2b", 0.75, 0.25, 0.5], ["Al", "2c", 0.25, 0.25, 0.8856]], "relaxed_in": "r²SCAN", "starting_structure": "a calculated one from the Open Quantum Materials Database"}, "values": {"filled_shells": {"Ba 5p": {"electrons_per_atom": 6.0, "centre_eV": -13.46, "lower_mark_eV": -13.6, "upper_mark_eV": -12.4}, "Au 5d": {"electrons_per_atom": 9.6, "centre_eV": -5.04, "lower_mark_eV": -6.1, "upper_mark_eV": -4.0}, "Ga 4s": {"electrons_per_atom": 1.5, "centre_eV": -5.84, "lower_mark_eV": -8.4, "upper_mark_eV": -1.8}, "Ga 4p": {"electrons_per_atom": 2.3, "centre_eV": -2.76, "lower_mark_eV": -7.7, "upper_mark_eV": -0.2}, "Al 3p": {"electrons_per_atom": 2.5, "centre_eV": -3.01, "lower_mark_eV": -7.1, "upper_mark_eV": -0.3}}, "states_at_the_fermi_level_per_eV_per_atom": 0.57, "mean_states_per_eV_per_atom_in_ranges_from_the_fermi_level": {"−1.5 to 0 eV": 0.44, "−0.3 to 0 eV": 0.58, "0 to 0.3 eV": 0.53, "0 to 1.5 eV": 0.44}, "shares_at_the_fermi_level_percent": {"Al 3p": 29, "Ba 5d": 26, "Ga 4p": 23, "Au 5d": 7, "Ga 4s": 2, "the rest": 13}, "states_at_the_fermi_level_per_eV_per_atom_of_its_element": {"Ba 5d": 0.74, "Au 5d": 0.1, "Ga 4s": 0.05, "Ga 4p": 0.67, "Al 3p": 0.85}}, "ground_state": {"method": "r²SCAN", "program": "our DFT code", "energy_above_hull_meV_per_atom": 54, "magnetic_order": "none"}, "notes_on_the_results": {"notes": ["Within 1.5 eV of the Fermi level the density of states, per eV and atom and averaged over about 0.1 eV, is highest (0.60) at −0.15 eV. Within 1.5 eV of the Fermi level it is lowest (0.28) at the lower end of that range."]}, "run_times": {"this_property": ["Our DFT code, r²SCAN single point with density of states, 2 runs (10 atoms, 256 k-points, 1,372-point k-mesh for the density of states): 18 to 21 s each on 16 vCPUs (AMD EPYC).", "Of these, the runs added for the analysis of the shells (methods run: r²SCAN) used 4.8 vCPU-minutes.", "Of these, the runs added for the analysis of the Fermi level (methods run: r²SCAN) used 5.6 vCPU-minutes.", "A calculation may also rest on runs that weren't added for it."]}}